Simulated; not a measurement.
{"formula": "Co(O2)F2", "space_group": "P2/c", "property": "magnetic ground state among collinear orders", "method": {"name": "r²SCAN+U+rVV10 (U = 2.3 eV on Co)", "program": "dft", "known_error": "On oxides and halides with a U in our tests, it told rightly whether a magnet has a net moment or is an antiferromagnet in 158 of 184, missed measured ordered moments by 0.3 μB on average, and gave an order to 10 of 11 that really have none. Its competing phases and elements may have used any of our builds. Put on one zero, their energies agreed within 0.13 meV per atom in nine of ten, but about one magnetic run in fifty ended in another state."}, "notes": ["The moments are spins alone, and a site's is that within a sphere whose radius is about 0.4 of its atom's shortest bond.", "In our tests on oxides, the gap in r²SCAN with a U missed measured ones by 0.5 eV on average, and was about as often too wide as too narrow."], "caution": "Some of these results are doubtful; see the notes after them.", "structure": {"cell": {"a": 7.969, "b": 3.131, "c": 5.445, "beta": 90.74}, "sites": [["Co", "2e", 0, 0.2495, 0.25], ["O", "4g", 0.4243, 0.1904, 0.2483], ["F", "4g", 0.1196, 0.2508, 0.9191]], "relaxed_in": "r²SCAN+U+rVV10 (U = 2.3 eV on Co)", "starting_structure": "a calculated one from the Alexandria database"}, "values": {"magnetic_order": "ferrimagnetic", "kind_of_order_is_decided_in_this_method": false, "net_moment_μB_per_formula_unit": 3.0, "magnetisation_T": 0.51, "site_moments_μB": {"Co": 2.65, "O": [0.56, -0.56], "F": 0.09}, "list_of_orders": [{"order": "spins opposed in 2/3 of the Co–Co pairs at 3.16 Å, 1/3 at 5.48 Å and none at 7.71 Å", "energy_meV_per_magnetic_atom": -17.2}, {"order": "spins opposed in 2/3 of the Co–Co pairs at 3.16 Å, 2/3 at 5.48 Å and none at 7.71 Å", "energy_meV_per_magnetic_atom": -16.9}, {"order": "spins opposed in 2/3 of the Co–Co pairs at 3.16 Å, 2/3 at 5.48 Å and all at 7.71 Å", "energy_meV_per_magnetic_atom": -16.5}, {"order": "parallel spins on Co with O opposed", "energy_meV_per_magnetic_atom": -3.2}, {"order": "parallel spins", "energy_meV_per_magnetic_atom": 0}]}, "ground_state": {"method": "r²SCAN+U+rVV10", "program": "dft", "energy_above_hull_meV_per_atom": 8}, "notes_on_the_results": {"notes": ["By their coarse meshes of k-points, the list's energies can be several meV off.", "The crystal's relaxation began in space group P-1 with 5 atoms in the primitive cell, and didn't keep that symmetry.", "The crystal holds O₂ or O₃ units that are hardly reduced. They gain from oxygen's fitted energy without having reacted, so it looks more stable than it is.", "The magnetic order is undecided, since the orders that were compared may have ended in different structures or states. The values are for the one that ends lowest.", "This is the lowest state found from 52 collinear starts. The list's distances and energies, per Co, are from rougher runs with fewer k-points, on the structure relaxed from parallel spins. With the two compared states relaxed and with the full k-points, the best other state whose large spins aren't parallel lies 1.8 meV per Co higher. Spins are opposed in half of the contacts between its O₂ radicals and their nearest Co atoms, at 3.39 Å. The list leaves out this state, since none of those runs has its radicals' directions, and by the final runs it lies 29 meV per Co below the list's zero. In the list, an opposed order is told only by its metal spins, though those on O were started in several directions, which changes the energy too.", "The electrons with a U may settle in several states, and this is the lowest that a search found in this cell."]}}